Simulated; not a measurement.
{"formula": "CaPd2", "space_group": "Fd-3m", "property": "relaxed structure and formation energy", "method": {"name": "r²SCAN", "program": "dft", "known_error": "On alloys and other crystals with few anions or none in our tests, it missed measured formation enthalpies by 0.05 eV per atom and volumes by 1.5% on average."}, "notes": ["A learned potential took the relaxation's first steps, and DFT finished it. No distortion of lower symmetry was looked for, except any that an order of spins or orbitals brings, so the crystal may be unstable against one.", "The hull is built from a list of measured and predicted phases of these elements, in the same method. Most of those were relaxed by a learned potential and then loosely by DFT, which in a few left the potential's cell as it was.", "In our tests the cohesive energies of 22 transition metals missed by 0.4 eV per atom on average, and a compound carries its elements' errors in proportion.", "The states at the Fermi level are averaged over about 0.1 eV.", "The formation energy is relative to fcc Ca and fcc Pd (ferromagnetic in r²SCAN, unlike the real metal; the moments lower it by about 10 meV per atom)."], "structure": {"origin_choice": 2, "cell": {"a": 7.669}, "sites": [["Ca", "8a", 0.125, 0.125, 0.125], ["Pd", "16d", 0.5, 0.5, 0.5]], "relaxed_in": "r²SCAN", "before_relaxation": {"source": "a calculated one from the Materials Project", "space_group": "Fd-3m", "origin_choice": 2, "cell": {"a": 7.679}, "sites": [["Ca", "8a", 0.125, 0.125, 0.125], ["Pd", "16d", 0.5, 0.5, 0.5]]}}, "values": {"formation_energy_eV_per_atom": -0.716, "energy_above_hull_meV_per_atom": 0, "cohesive_energy_eV_per_atom": 4.14, "band_gap_eV": 0.0, "states_at_fermi_level_per_eV_per_atom": 0.55, "unenhanced_sommerfeld_coefficient_mJ_per_K2_per_mol_of_atoms": 1.3, "density_g_per_cm3": 7.45, "volume_Å3_per_atom": 18.79, "magnetic_order": "none", "dimensions_of_bonding": 3, "is_polar": false, "nearest_neighbours_Å": {"Pd–Pd": 2.71, "Ca–Pd": 3.18}, "neighbours": {"Ca": "12 Pd at 3.18 Å and 4 Ca at 3.32 Å", "Pd": "6 Pd at 2.71 Å and 6 Ca at 3.18 Å [icosahedron]"}, "lowest_mixture_of_other_formulas": [{"formula": "Ca2Pd3", "space_group": "Immm", "share_of_atoms": 0.556, "formation_energy_eV_per_atom": -0.69, "structure_is_from": "Alexandria"}, {"formula": "CaPd3", "space_group": "R-3m", "share_of_atoms": 0.444, "formation_energy_eV_per_atom": -0.571, "structure_is_by_analogy": true}], "energy_above_that_mixture_meV_per_atom": -79}, "notes_on_the_results": {"notes": ["Learned potentials relaxed some other structures of this formula and put them higher, and DFT didn't calculate them, so one may still be lower. The nearest are in space groups P6_3/mmc, Pnma and I4/mmm, and are estimated to lie about 30, 160 and 325 meV per atom higher.", "The relaxed crystal is itself among the listed phases, one from the Materials Project, and the Materials Project or the COD lists a sample in its space group.", "No lower state came from starting with parallel spins."]}, "run_times": {"relaxation_and_ground_state": ["r²SCAN single point, 5 runs (6 atoms): from 2 s (7×7×7 k-mesh, light settings) to 16 s (7×7×7 k-mesh, spin-polarised, light settings) on 4 vCPUs (AMD EPYC), summing to 46 s.", "r²SCAN relaxation (6 atoms, 7×7×7 k-mesh, 4 steps): 7 s on 4 vCPUs (AMD EPYC).", "r²SCAN single point with band energies (6 atoms, 432 k-points, bands at 72 k-points): 5 s on 4 vCPUs (AMD EPYC).", "Together these used 3.9 vCPU-minutes."]}}